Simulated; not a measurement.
{"formula": "Fe2Mn0.25V0.75Al", "space_group": "Fm-3m", "property": "random alloy", "of": {"alloy": "Fe2Mn1-xVxAl", "x": 0.75}, "method": {"name": "r²SCAN on a special quasirandom cell of 64 atoms, at 0 K and without the entropy of mixing; the gap is HSE06's without spin–orbit coupling, from that cell's highest filled level to its lowest empty one", "program": "The DFT code, and icet 4.0 for the arrangement", "known_error": "In our tests on 44 magnetic insulators of 3d metals, HSE06 missed the measured gap, mostly an edge of absorption, by 0.7 eV on average, and was usually too wide."}, "notes": ["The gap is that of one small arrangement, whose outermost levels may lie on a few atoms, so it can differ in a larger cell.", "HSE06 can hold up the moments of an open d shell, and open a false gap in a compound that is really a metal, or make a real gap far too wide.", "r²SCAN can choose the wrong magnetic order for an end member, or give one to a crystal that really has none.", "The cell holds only 4 Mn atoms, so it is a rough stand-in for a random alloy.", "The distances are means over each shared site's 8 nearest atoms.", "r²SCAN puts the magnetic metals Cr, Fe and Co too low in energy beside many of their compounds, so one that has been made can seem unstable, most of all where that element is among its competing phases. In our tests, the formation energies of CoSb, Co₂P, Zr₂Co, HfCo₂, FeGe, FeSi and Cr₃Si lay about 0.1 to 0.2 eV per atom above measured ones, but those of Pt's alloys with Cr or Fe (CrPt₃, FePt, FePt₃ and Fe₃Pt) lay about as far below."], "caution": "Some of these results are doubtful; see the notes after them.", "values": {"band_gap_eV": 0.11, "mixing_energy_meV_per_atom": 27.4, "interaction_parameter_eV_per_shared_site": 0.586, "formation_energy_eV_per_atom": -0.196, "net_spin_moment_μB_per_atom": null, "mean_sizes_of_spin_moments_in_atomic_spheres_μB": {"Fe": 0.07, "Mn": 2.62}, "density_g_per_cm3": 7.02, "volume_Å3_per_atom": 11.28, "volume_above_vegards_law_percent": -4.2, "mean_nearest_neighbour_distances_Å": {"Fe–Mn": 2.45, "Fe–V": 2.45}}, "structure": {"cell": {"a": 5.651}, "sites": [["Fe", "8c", 0.25, 0.25, 0.25], [{"Mn": 0.25, "V": 0.75}, "4a", 0, 0, 0], ["Al", "4b", 0.5, 0.5, 0.5]], "relaxed_in": "r²SCAN", "starting_structure": "one between the relaxed Fe2MnAl and Fe2VAl, both begun in the structure of Fe2MnAl, which is a calculated one from the Materials Project"}, "ground_state": {"method": "r²SCAN", "program": "dft", "energy_above_hull_meV_per_atom": 61}, "notes_on_the_results": {"notes": ["Those differ slightly, which adds to the error of any difference between the runs, and can by itself fail a check.", "HSE06's gap comes out narrower than the semilocal one, so one of them is wrong.", "Fe2VAl relaxes far from this structure, into space group Fm-3m, and the mixing energy and Vegard's law are taken from that form.", "Among measured and predicted phases the hull is of Fe2VAl (Fm-3m), Fe3Al (R-3m) and Mn2VAl (Fm-3m), and lies 34 meV per atom below those end members.", "The cell's spins were started in the antiferromagnetic order that was found for Fe2MnAl. No other start was tried, so a lower state may exist, and a real alloy's spins may be disordered. The mixing energy is taken from each end member's own lowest state, which for Fe2VAl has no moments.", "Of its spins, 1 of the 1 on Fe ended reversed.", "The cell's net moment of 0.06 μB per atom doesn't count as a value, since it depends on how this one arrangement shares the atoms between the two directions of spin.", "The structure is the supercell's average, in Fe2MnAl's symmetry, and the atoms lie up to 0.01 Å from its sites. A learned potential took the relaxation's first steps, and DFT finished it.", "The formation energy is relative to ferromagnetic bcc Fe, antiferromagnetic δ-Mn (lower in r²SCAN than its usual form), bcc V and fcc Al."]}, "run_times": {"this_property": ["r²SCAN single point, 24 runs: from 4 s (4 atoms, 1,024 k-points, light settings) to 20 s (8 atoms, 512 k-points, spin-polarised, light settings) on 4 vCPUs, summing to 3.2 min.", "r²SCAN relaxation, 8 runs (spin-polarised): from 9 s (4 atoms, 9×9×9 k-mesh, 6 steps) to 51 s (4 atoms, 16×16×16 k-mesh, 5 steps) on 4 vCPUs, summing to 3.7 min.", "r²SCAN single point, 8 runs (8 atoms, spin-polarised): from 19 s (512 k-points, light settings) to 1.9 min (72 k-points) on 4 vCPUs, summing to 6.3 min.", "r²SCAN single point with band energies (8 atoms, 968 k-points, bands at 205 k-points, spin-polarised): 50 s on 4 vCPUs (AMD EPYC).", "The learned potential PET-OMat, first guess at the structure, which DFT may not use (8 atoms): 8 s on 4 vCPUs (Intel Xeon).", "r²SCAN single point, 52 runs: from 5 s (8 atoms, 192 k-points, light settings) to 30 s (8 atoms, 384 k-points, spin-polarised, light settings) on 4 vCPUs (AMD EPYC), summing to 13 min.", "r²SCAN single point, 10 runs (spin-polarised): from 9 s (16 atoms, 250 k-points, light settings) to 9.9 min (64 atoms, 5×5×5 k-mesh) on 16 vCPUs (AMD EPYC), summing to 12 min.", "r²SCAN relaxation, 7 runs (8 atoms): from 8 s (245 k-points, 3 steps) to 35 s (128 k-points, spin-polarised, 10 steps) on 4 vCPUs (AMD EPYC), summing to 1.9 min.", "r²SCAN relaxation, 14 runs: from 9 s (16 atoms, 120 k-points, 4 steps) to 15 min (64 atoms, 4×4×4 k-mesh, spin-polarised, 6 steps) on 16 vCPUs (AMD EPYC), summing to 21 min.", "r²SCAN single point with band energies, 2 runs (4 atoms, 8×8×8 k-mesh): 5 s (bands at 25 k-points) and 8 s (bands at 216 k-points) on 4 vCPUs (AMD EPYC).", "r²SCAN single point with band energies, 3 runs (64 atoms, 5×5×5 k-mesh, spin-polarised): from 13 min (bands at 16 k-points) to 15 min (bands at 64 k-points) on 16 vCPUs (AMD EPYC), summing to 42 min.", "The learned potential PET-OMat, relaxations of the shaken end members, with the choice of their supercell (64 atoms): 12 s on 4 vCPUs (Intel Xeon).", "icet and the learned potential PET-OMat, search for a special quasirandom structure, and its relaxation to start DFT from (64 atoms): 21 s on 4 vCPUs (Intel Xeon).", "HSE06 single point with band energies (64 atoms, 8 k-points, bands at 2 k-points, spin-polarised): 8.3 min on 32 vCPUs (AMD EPYC).", "HSE06 single point (64 atoms, 8 k-points, spin-polarised): 7.7 min on 32 vCPUs (AMD EPYC).", "Together these used 30 vCPU-hours.", "Its runs, timed or not, include those on its pure end members."]}}